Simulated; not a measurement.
{"formula": "La2Ag2Ti3O10", "space_group": "I4/mmm", "property": "phonon spectrum", "method": {"name": "harmonic phonons by finite displacements in r²SCAN", "program": "Our DFT code for the forces and phonopy 4.13 for the interpolation, with our own scripts for the force constants and sums", "known_error": "In our tests of r²SCAN, 11 of 136 crystals with a measured structure had an imaginary mode, and in 7 crystals whose lowest mode was at 20i to 73i cm⁻¹, VASP's lay within 9 cm⁻¹ of it."}, "notes": ["The force constants are from frozen waves at 10 distinct wavevectors, on a superlattice that is at least 10 Å across.", "The LO–TO splitting is from Born charges and ε∞ found by perturbation theory in our DFT code with r²SCAN.", "The zone's boundary is listed only where a wave doubles the cell.", "The dispersion's lines are in the reciprocal axes of the conventional cell, and run from Γ up to the wave that doubles the primitive cell. At ζ = 0 the longitudinal modes have their shift for that direction.", "A negative frequency is an imaginary one.", "Wavevectors q are in the reciprocal axes of the conventional cell.", "The remaining notes are on the crystal's structure and ground state.", "r²SCAN puts Cu's and Ag's filled d levels too high, so such a compound's gap is typically 0.8 to 1.5 eV too narrow, and can close."], "caution": "Some of these results are doubtful; see the notes after them.", "values": {"has_imaginary_modes": true, "most_imaginary_frequency_cm-1": -197, "most_imaginary_at": "q = (1/2, 1/2, 1/2)", "highest_frequency_cm-1": 881, "optical_frequencies_at_gamma_cm-1": [12, 12, 31, 31, 63, 63, 71, 71, 82, 96, 121, 121, 125, 135, 135, 179, 179, 180, 191, 191, 197, 197, 216, 219, 226, 232, 232, 262, 262, 273, 273, 296, 300, 301, 301, 403, 470, 504, 557, 557, 559, 559, 582, 608, 608, 660, 823, 866], "frequencies_at_zone_boundary_cm-1": {"q = (1/2, 1/2, 0)": [-197, -136, -133, -14, 20, 43, 47, 50, 79, 82, 84, 106, 108, 117, 122, 126, 130, 131, 133, 138, 158, 224, 230, 241, 258, 304, 334, 336, 370, 372, 396, 396, 413, 413, 435, 441, 441, 482, 482, 489, 492, 492, 495, 496, 522, 608, 708, 708, 816, 818, 881], "q = (1/2, 0, 1/2)": [-103, 25, 25, 47, 48, 64, 77, 79, 84, 89, 103, 105, 106, 109, 117, 155, 162, 164, 165, 208, 211, 212, 228, 234, 244, 251, 290, 304, 306, 310, 327, 332, 350, 351, 358, 389, 400, 438, 468, 515, 523, 525, 529, 548, 550, 588, 671, 671, 803, 805, 827], "q = (0, 0, 1)": [-7, -7, 10, 10, 44, 44, 47, 56, 56, 66, 73, 73, 96, 119, 119, 134, 134, 138, 184, 184, 187, 187, 197, 197, 198, 216, 221, 232, 232, 232, 262, 262, 273, 273, 296, 300, 301, 301, 463, 503, 504, 557, 557, 559, 559, 608, 608, 660, 698, 863, 866]}, "dispersion_cm-1": {"(ζ, 0, 0)": {"ζ = 0": [0, 0, 0, 12, 17, 31, 31, 63, 63, 71, 82, 96, 119, 121, 125, 134, 135, 135, 179, 180, 185, 191, 196, 197, 197, 216, 219, 226, 232, 259, 262, 262, 273, 296, 300, 301, 301, 403, 465, 470, 503, 557, 559, 559, 576, 582, 608, 660, 744, 823, 866], "ζ = 1/2": [-103, 25, 25, 47, 48, 66, 74, 80, 84, 89, 103, 105, 106, 109, 117, 156, 161, 162, 166, 208, 211, 215, 223, 236, 244, 252, 290, 304, 306, 310, 327, 332, 350, 351, 358, 389, 400, 438, 468, 515, 523, 525, 529, 548, 550, 588, 671, 671, 803, 805, 827], "ζ = 1": [-7, -7, 10, 10, 44, 44, 47, 56, 56, 66, 73, 73, 96, 119, 119, 134, 134, 138, 184, 184, 187, 187, 197, 197, 198, 216, 221, 232, 232, 232, 262, 262, 273, 273, 296, 300, 301, 301, 463, 503, 504, 557, 557, 559, 559, 608, 608, 660, 698, 863, 866]}, "(ζ, ζ, 0)": {"ζ = 0": [0, 0, 0, 12, 17, 31, 31, 63, 63, 71, 82, 96, 119, 121, 125, 134, 135, 135, 179, 180, 185, 191, 196, 197, 197, 216, 219, 226, 232, 259, 262, 262, 273, 296, 300, 301, 301, 403, 465, 470, 503, 557, 559, 559, 576, 582, 608, 660, 744, 823, 866], "ζ = 1/4": [14, 28, 33, 40, 41, 44, 51, 79, 86, 88, 92, 94, 98, 102, 117, 122, 135, 141, 151, 195, 203, 209, 211, 213, 276, 300, 307, 317, 317, 324, 326, 332, 333, 337, 366, 373, 391, 425, 435, 479, 507, 525, 526, 542, 551, 615, 665, 713, 814, 819, 847], "ζ = 1/2": [-197, -136, -133, -14, 20, 43, 47, 50, 79, 82, 84, 106, 108, 117, 122, 126, 130, 131, 133, 138, 158, 224, 230, 241, 258, 304, 334, 336, 370, 372, 396, 396, 413, 413, 435, 441, 441, 482, 482, 489, 492, 492, 495, 496, 522, 608, 708, 708, 816, 818, 881]}, "(0, 0, ζ)": {"ζ = 0": [0, 0, 0, 12, 12, 31, 31, 63, 63, 71, 71, 82, 110, 121, 121, 125, 135, 135, 179, 179, 191, 191, 197, 197, 199, 216, 226, 226, 232, 232, 262, 262, 273, 273, 296, 300, 301, 301, 463, 503, 504, 557, 557, 559, 559, 608, 608, 660, 698, 863, 866], "ζ = 1/2": [-5, -5, 11, 11, 28, 37, 37, 60, 60, 72, 72, 77, 101, 120, 120, 133, 135, 135, 181, 181, 189, 189, 197, 197, 198, 216, 222, 230, 232, 232, 262, 262, 273, 273, 296, 300, 301, 301, 463, 503, 504, 557, 557, 559, 559, 608, 608, 660, 698, 863, 866], "ζ = 1": [-7, -7, 10, 10, 44, 44, 47, 56, 56, 66, 73, 73, 96, 119, 119, 134, 134, 138, 184, 184, 187, 187, 197, 197, 198, 216, 221, 232, 232, 232, 262, 262, 273, 273, 296, 300, 301, 301, 463, 503, 504, 557, 557, 559, 559, 608, 608, 660, 698, 863, 866]}}, "density_of_states": {"bin_width_cm-1": 50, "percent_of_modes": [9, 11, 12, 6, 9, 6, 9, 6, 4, 3, 8, 2, 2, 2, 1, 0, 5, 1], "percent_imaginary": 2.3}, "mean_frequency_cm-1": null, "zero_point_energy_meV_per_atom": null, "vibrational_entropy_J_per_K_mol_atoms": null, "isochoric_heat_capacity_J_per_K_mol_atoms": null}, "structure": {"cell": {"a": 3.837, "c": 28.823}, "sites": [["Ag", "4e", 0, 0, 0.2869], ["La", "4e", 0, 0, 0.4253], ["Ti", "2a", 0, 0, 0], ["Ti", "4e", 0, 0, 0.1474], ["O", "4c", 0, 0.5, 0], ["O", "4e", 0, 0, 0.067], ["O", "4e", 0, 0, 0.2081], ["O", "8g", 0, 0.5, 0.1322]], "relaxed_in": "r²SCAN", "starting_structure": "a measured one from the Crystallography Open Database"}, "ground_state": {"method": "r²SCAN", "program": "our DFT code", "energy_above_hull_meV_per_atom": 38, "magnetic_order": "none"}, "notes_on_the_results": {"notes": ["There are imaginary modes at 6 of the 10 wavevectors that were calculated. The lowest calculated mode is 197i cm⁻¹ at q = (1/2, 1/2, 1/2). It has 100% of its kinetic energy on O, and moves the atoms mostly perpendicular to c. O moves furthest. So the crystal would distort at 0 K, unless zero-point motion prevents it. Heat can make such a structure stable, which harmonic phonons can't show.", "The optical frequencies at Γ are without the shift of the longitudinal modes, which takes none above the highest.", "The sums over the modes don't count as values, since they need every mode to be real. With every imaginary mode, which is 2.3% of all, taken as a real one of the same size, the sums over the zone give a mean frequency of 302 cm⁻¹, a zero-point energy of 56.2 meV per atom, and at 298 K an entropy of 27.2 and a heat capacity of 20.1 J/(K·mol of atoms)."]}, "run_times": {"this_property": ["Our DFT code, r²SCAN single point (17 atoms, 256 k-points): 25 s on 4 vCPUs (AMD EPYC).", "Our DFT code, r²SCAN single point, 104 runs: from 17 s (17 atoms, 256 k-points) to 3.4 min (68 atoms, 64 k-points) on 16 vCPUs, summing to 2.5 h.", "Our DFT code, r²SCAN DFPT permittivity and Born charges with their ground state (17 atoms, 81 k-points, further k-points of its own for the field's response): 20 s on 16 vCPUs (AMD EPYC).", "phonopy, phonon spectrum and thermal properties from given force constants (17 atoms): 12 s on 4 vCPUs (Intel Xeon).", "phonopy, phonon density of states from given force constants (17 atoms): 6 s on 4 vCPUs (Intel Xeon).", "phonopy, phonon dispersion from given force constants (17 atoms): 2 s on 4 vCPUs (Intel Xeon).", "Together these used 40 vCPU-hours."]}}